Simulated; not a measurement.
{"title": "HCl replacing OCH₃ on (*O)₃Si(OCH₃), on α-cristobalite SiO₂(101) with 4.9 OCH₃ per nm²", "sort": "exchange of an end group", "process": "chemical etching, by neutral molecules or atoms in a vacuum, with no ions, light or solvent", "equation": "(*O)₃Si(OCH₃) + HCl(g) → (*O)₃SiCl + CH₃OH(g)", "notation": "A star marks an atom that is bound to the rest of the solid, a dot a dangling bond, and (g) one molecule or atom in the gas.", "surface": "α-cristobalite SiO₂(101) with 4.9 OCH₃ per nm².", "molecules": ["HCl, hydrogen chloride"], "series": [{"series": "A molecule breaks one of a surface atom's bonds (the proton's relay: none; the surface: α-cristobalite SiO₂(101) with 4.9 OCH₃ per nm²; the site: 1; the bond: to OCH₃; the atom's end groups: (OCH₃); the atom's bonds to the solid: 3)", "what_changes": "the etchant", "here": "HCl"}, {"series": "A molecule breaks one of a surface atom's bonds (the etchant: HCl; the proton's relay: none; the atom's end groups: (OCH₃); the atom's bonds to the solid: 3; the kind of bond: an end group's)", "what_changes": "the surface and its site", "here": "α-cristobalite SiO₂(101) with 4.9 OCH₃ per nm²; site 1; (*O)₃Si(OCH₃); bond to OCH₃"}], "method": {"slab": "The slab was cut from the bulk crystal, with two sheets of tetrahedra. Its lowest layers are held at the bulk's places, and their cut bonds are capped with H. Its top was annealed with the learned potential PET-MAD-S 1.6, and r²SCAN+rVV10 then chose among several forms. For this record DFT relaxed all but the 40 held atoms of the slab's 136 (Si₃₂C₈H₃₂O₆₄), in a periodic cell of 12.86 by 12.86 Å at 99° (1.63 nm²) that is 25 Å high. The cell's sides and the held atoms' places were set beforehand, with our DFT code, another plane-wave PAW code.", "dft": "Plane-wave PAW DFT in VASP 6.6.1, with a cutoff of 500 eV, the Γ point alone, Gaussian smearing of 0.01 eV and a dipole correction. Each gas is one molecule in a box, at the same cutoff. The PAW datasets are VASP's C_GW_new, Cl_h, H_GW, O_GW_new and Si, whose projectors are applied in real space on slabs. Structures were converged on r²SCAN+rVV10's own forces, to 0.03 eV/Å unless a doubt says otherwise, by our optimiser, in which a learned potential only chooses the next point. Each energy is then a single point from a fresh start, with its total moment held at a whole number. Where a closed shell on a slab had orbitals that polarise easily, or a narrow gap, a start with opposed moments was tried too, and a triplet if that won, if the gap was narrow or, in r²SCAN+rVV10, if one atom had filled and empty levels close together. A molecule with a small gap was tried at other total moments. Other methods began from r²SCAN+rVV10's moments, and on a slab kept an open shell's total. The lowest state is given, and that search can miss a lower one. The values in HSE06-D3(BJ), rev-vdW-DF2 and RPBE are such single points on r²SCAN+rVV10's structures, and not those methods' own minima or saddles. RPBE has no dispersion term, so can put a state that dispersion binds, as it does a large adsorbed molecule, far too high. Short launches in RPBE start each run, seed its spins, and print the charges of r²SCAN+rVV10's orbitals, which they then hold still. Their energies and forces, of which VASP can warn, aren't used. HSE06's exact exchange is on VASP's coarser grid (PRECFOCK = Fast), which by an estimate puts about 1% of such cases off by 0.02 to 0.05 eV, or over 10% of a small value.", "search": "Paths were searched with the potential PET-MAD (PET-MAD-S 1.6, learned from r²SCAN without spin), with D3(BJ) added. From 1 choice of reacting atoms it relaxed 111 poses with the bonds half made, tried to climb from 4 of them to saddles, and drove the bonds from 10 other starts, and found 14 paths, repeats included. 4 of the lowest paths were then tried in DFT. The record gives one that runs downhill from the gas if there is one, and otherwise the lowest, preferring those without side reactions. Each saddle has a negative curvature in DFT, and was followed down on both sides. A lower path, or another reaction altogether, may exist. Any barrier between the gas and the path's start wasn't searched for in DFT. Beside those counts, a second search from 23 new starts, with another learned potential, offered DFT one further path. The lowest product was also sought by a second search, from new starts.", "clusters": "A value “on a cluster” is the slab's in HSE06-D3(BJ), plus the named method's less HSE06-D3(BJ)'s on CH7ClO4Si, which is cut from each structure around the reacting atoms, with H on its 3 cut bonds. A gas is its own cluster. Those runs are PySCF's, all-electron and scalar-relativistic (X2C), with density fitting and no counterpoise correction. The functionals are in x2c-TZVPPall with added diffuse functions, and the VV10 and rVV10 terms are evaluated on densities that were converged without them. CCSD(T) is on restricted Hartree–Fock orbitals in x2c-TZVPPall, with a frozen core, and without the empty natural orbitals that MP2 and HSE06 hardly fill. MP2 adds those orbitals and the step to x2c-QZVPPall with diffuse functions, without extrapolating. Whatever the cluster leaves out, such as most of a molecule's binding by dispersion, stays the hybrid's. As a test of the cut, the change from r²SCAN+rVV10 to HSE06-D3(BJ) in the barrier differs by 0.02 eV between cluster and slab, or 2% of that value. In six steps of deposition, ωB97M-V's values on a cluster lay a mean 0.07 eV (6%) from its values on the whole slab in our DFT code, mostly binding more, and 0.19 eV (25%) for one adsorption.", "zero_point_terms": "They are harmonic, from the vibrations of 11 atoms at and around the reacting bonds, with all the others held. DFT's are from central differences of 0.03 Å, which soften the turning of an X–H, so that a free H₂'s or HF's reads up to about 200i cm⁻¹. "}, "known_errors": ["Where 17 saddles from the same search were set against experiments, mostly for small molecules on silicon and metals, r²SCAN+rVV10's energy from the gas was off by 0.38 eV on average (70% of their mean size), and too low in 16. Against seven measured activation energies of eliminations from silanes, halodisilanes and germanes in the gas, r²SCAN+rVV10 with zero-point terms was off by 0.18 eV on average (8%), and missed our mark on the changes between like reactions (0.28 eV off, or about 100% of their mean size). On those molecules ωB97M-V (7%) and CCSD(T) (5%) met our marks. The highest step of one atom's removal didn't predict the measured activation energies of eight whole etches of Si and SiO₂, and missed our mark. Three of those, all by halogens or their atoms, had a stage for which no path to a stable product was found, and the other five were off by 0.8 eV on average (about 80%). These checks, and any counts of repeated searches, are from calculations in our DFT code, another code. The quickest 26 of 28 steps that were searched afresh in both codes had the same sort of outcome, though in one a search found only a part of the path. Their r²SCAN+rVV10 barriers and other energies differed by a mean 0.018 eV (under 2%), and by at most 0.05 eV but for two reaction energies (0.13 and 0.28 eV), whose searches probably found different products. The other 2 weren't compared.", "In a random 44 steps with a whole barrier, a harder search from another seed moved that by a mean 0.04 eV (3%), and lowered no highest saddle by over 0.05 eV, but in two it found only a barrier 0.3 or 0.5 eV (5 or 48%) higher. Of eight with a partial or stray path, it lowered one by 1.05 eV (75% of those barriers' mean). Of 11 with no barrier, it gave a saddle in one. ", "Energies are electronic ones, extrapolated to no smearing, with no zero-point, thermal or entropy terms and no spin–orbit coupling. They hold for this slab and coverage, and the slab's size wasn't varied for this case."], "reacting_bonds": {"mechanism_searched": "The reacting Si atom gains Cl, and the O atom from which it parts gains H.", "site_and_mechanism": "directly", "bonds_to_form": ["Si81–Cl137", "O117–H138"], "bonds_to_break": ["Cl137–H138", "Si81–O117"]}, "outcome": "One saddle was found on the path.", "values": [{"quantity": "barrier", "definition": "The energy of the saddle less that of the path's start.", "eV": {"r²SCAN+rVV10": 1.28, "CCSD(T) on a cluster": 1.42, "HSE06-D3(BJ)": 1.33, "rev-vdW-DF2": 1.26, "RPBE": 1.63, "ωB97M-V on a cluster": 1.28}, "agreement": "The slab's 3 methods with dispersion span 0.07 eV, or 5% of r²SCAN+rVV10's value.", "zero_point_term_to_add_eV": {"r²SCAN+rVV10": 0.1}}, {"quantity": "saddle's energy from the gas", "definition": "The energy of the saddle less that of the reactants apart. It's negative where the saddle lies below the gas's level.", "eV": {"r²SCAN+rVV10": 0.91, "CCSD(T) on a cluster": 1.14, "HSE06-D3(BJ)": 1.0, "rev-vdW-DF2": 0.92, "RPBE": 1.7, "ωB97M-V on a cluster": 1.0}, "agreement": "The slab's 3 methods with dispersion agree on the sign, and span 0.09 eV, or 10% of r²SCAN+rVV10's value. RPBE, without dispersion, has the same sign as r²SCAN+rVV10.", "zero_point_term_to_add_eV": {"r²SCAN+rVV10": 0.15}}, {"quantity": "reverse barrier", "definition": "The energy of the saddle less that of the path's end.", "eV": {"r²SCAN+rVV10": 1.03, "CCSD(T) on a cluster": 1.13, "HSE06-D3(BJ)": 1.11, "rev-vdW-DF2": 0.99, "RPBE": 1.39, "ωB97M-V on a cluster": 1.03}, "agreement": "The slab's 3 methods with dispersion span 0.12 eV, or 12% of r²SCAN+rVV10's value.", "zero_point_term_to_add_eV": {"r²SCAN+rVV10": 0.03}}, {"quantity": "largest rise", "definition": "Each method's own largest rise from one state to a later one, between the reactants and the products, among the states that it calculated. In r²SCAN+rVV10 it's from the path's start to the saddle.", "eV": {"r²SCAN+rVV10": 1.28, "CCSD(T) on a cluster": 1.42, "HSE06-D3(BJ)": 1.33, "rev-vdW-DF2": 1.26, "RPBE": 1.7, "ωB97M-V on a cluster": 1.28}, "agreement": "The slab's 3 methods with dispersion span 0.07 eV, or 5% of r²SCAN+rVV10's value.", "zero_point_term_to_add_eV": {"r²SCAN+rVV10": 0.1}}, {"quantity": "adsorption energy", "definition": "The energy of the path's start less that of the reactants apart. It's negative where the gas binds, before it reacts. Only places near the reacting sites were searched.", "eV": {"r²SCAN+rVV10": -0.37, "CCSD(T) on a cluster": -0.28, "HSE06-D3(BJ)": -0.33, "rev-vdW-DF2": -0.33, "RPBE": 0.07, "ωB97M-V on a cluster": -0.28}, "agreement": "The slab's 3 methods with dispersion agree on the sign, and span 0.04 eV, or 11% of r²SCAN+rVV10's value. RPBE, without dispersion, has the opposite sign to r²SCAN+rVV10.", "zero_point_term_to_add_eV": {"r²SCAN+rVV10": 0.06}}, {"quantity": "reaction energy", "definition": "The energy of the products apart less that of the reactants apart. It's negative where the step releases energy. The surface after was relaxed from this path's end, and may not be in its lowest form.", "eV": {"r²SCAN+rVV10": 0.29, "CCSD(T) on a cluster": 0.36, "HSE06-D3(BJ)": 0.25, "rev-vdW-DF2": 0.29, "RPBE": 0.17, "ωB97M-V on a cluster": 0.31}, "agreement": "The slab's 3 methods with dispersion agree on the sign, and span 0.04 eV, or 14% of r²SCAN+rVV10's value. RPBE, without dispersion, has the same sign as r²SCAN+rVV10.", "zero_point_term_to_add_eV": {"r²SCAN+rVV10": 0.08}}, {"quantity": "reaction energy to the lowest product found", "definition": "The same equation's energy, to the lowest product of a separate search over sites and conformers, which a learned potential proposed and DFT relaxed. No path to that product was calculated. This case's series take this value. Its route or site: directly. In it Si81 is bonded to O57, O78, O85 and Cl137; Cl137 is bonded to Si81.", "eV": {"r²SCAN+rVV10": 0.23, "HSE06-D3(BJ)": 0.16, "rev-vdW-DF2": 0.21, "RPBE": 0.02}, "agreement": "The slab's 3 methods with dispersion agree on the sign, and span 0.07 eV, or 30% of r²SCAN+rVV10's value."}, {"quantity": "reaction energy before anything leaves", "definition": "The energy of the path's end less that of the reactants apart.", "eV": {"r²SCAN+rVV10": -0.12, "CCSD(T) on a cluster": 0.01, "HSE06-D3(BJ)": -0.11, "rev-vdW-DF2": -0.07, "RPBE": 0.3, "ωB97M-V on a cluster": -0.03}, "agreement": "The slab's 3 methods with dispersion agree on the sign, and span 0.05 eV, or 42% of r²SCAN+rVV10's value. RPBE, without dispersion, has the opposite sign to r²SCAN+rVV10.", "zero_point_term_to_add_eV": {"r²SCAN+rVV10": 0.12}}, {"quantity": "desorption energy of what leaves", "definition": "The energy of the products apart less that of the path's end. It includes the surface's relaxation afterwards, and no barrier to it was searched for.", "eV": {"r²SCAN+rVV10": 0.42, "CCSD(T) on a cluster": 0.35, "HSE06-D3(BJ)": 0.35, "rev-vdW-DF2": 0.35, "RPBE": -0.13, "ωB97M-V on a cluster": 0.34}, "agreement": "The slab's 3 methods with dispersion agree on the sign, and span 0.07 eV, or 17% of r²SCAN+rVV10's value. RPBE, without dispersion, has the opposite sign to r²SCAN+rVV10.", "zero_point_term_to_add_eV": {"r²SCAN+rVV10": -0.05}}], "rate_constants": {"about": "log₁₀ of rates in s⁻¹ over one saddle at one site, by harmonic transition-state theory. Each takes its method's energies, and r²SCAN+rVV10's quantum vibrations of the atoms that the zero-point terms cover, with those under 50 cm⁻¹ raised to that. The spread is that of the methods with dispersion. It isn't the whole error, since tunnelling, other paths, anharmonic motion and the other atoms' entropy are left out. None is given where a barrier is too low for the theory, or from a molecule that the method binds by under 3kT. They haven't been checked against measurements, and aren't rates of growth or etching.", "tables": [{"of": "From the gas over the saddle. It's for a free site and an ideal gas at 1 Torr, and holds while adsorbed molecules mostly desorb again. None is given where they would mostly fill the site.", "rates": [{"celsius": 25, "log10_per_second": {"r²SCAN+rVV10": -15.6, "CCSD(T) on a cluster": -19.5, "HSE06-D3(BJ)": -17.1, "rev-vdW-DF2": -15.9, "RPBE": -28.9, "ωB97M-V on a cluster": -17.1}, "spread_in_decades": 3.9}, {"celsius": 250, "log10_per_second": {"r²SCAN+rVV10": -8.0, "CCSD(T) on a cluster": -10.2, "HSE06-D3(BJ)": -8.9, "rev-vdW-DF2": -8.2, "RPBE": -15.6, "ωB97M-V on a cluster": -8.9}, "spread_in_decades": 2.2}, {"celsius": 600, "log10_per_second": {"r²SCAN+rVV10": -3.9, "CCSD(T) on a cluster": -5.2, "HSE06-D3(BJ)": -4.4, "rev-vdW-DF2": -4.0, "RPBE": -8.4, "ωB97M-V on a cluster": -4.4}, "spread_in_decades": 1.3}]}, {"of": "From the path's start over the saddle. The molecule can desorb instead, so this doesn't rank gases by how readily they react.", "rates": [{"celsius": 25, "log10_per_second": {"r²SCAN+rVV10": -11.6, "CCSD(T) on a cluster": -13.9, "HSE06-D3(BJ)": -12.4, "rev-vdW-DF2": -11.2, "RPBE": null, "ωB97M-V on a cluster": -11.6}, "spread_in_decades": 2.7}, {"celsius": 250, "log10_per_second": {"r²SCAN+rVV10": -1.6, "CCSD(T) on a cluster": -2.9, "HSE06-D3(BJ)": -2.1, "rev-vdW-DF2": -1.4, "RPBE": null, "ωB97M-V on a cluster": -1.6}, "spread_in_decades": 1.5}, {"celsius": 600, "log10_per_second": {"r²SCAN+rVV10": 3.6, "CCSD(T) on a cluster": null, "HSE06-D3(BJ)": 3.4, "rev-vdW-DF2": 3.8, "RPBE": null, "ωB97M-V on a cluster": 3.7}}]}, {"of": "Backwards from the path's end over the saddle. The molecule can desorb instead, so this doesn't rank gases by how readily they react.", "rates": [{"celsius": 25, "log10_per_second": {"r²SCAN+rVV10": -6.6, "CCSD(T) on a cluster": -8.2, "HSE06-D3(BJ)": -7.8, "rev-vdW-DF2": -5.8, "RPBE": null, "ωB97M-V on a cluster": -6.5}, "spread_in_decades": 2.4}, {"celsius": 250, "log10_per_second": {"r²SCAN+rVV10": 1.0, "CCSD(T) on a cluster": 0.1, "HSE06-D3(BJ)": 0.3, "rev-vdW-DF2": 1.4, "RPBE": null, "ωB97M-V on a cluster": 1.0}, "spread_in_decades": 1.3}, {"celsius": 600, "log10_per_second": {"r²SCAN+rVV10": 5.0, "CCSD(T) on a cluster": 4.5, "HSE06-D3(BJ)": 4.6, "rev-vdW-DF2": 5.3, "RPBE": null, "ωB97M-V on a cluster": 5.1}, "spread_in_decades": 0.8}]}]}, "notes": ["Where two minima follow each other on the path, the saddle between them wasn't located. They can differ in conformation or in bonding.", "Si81–O117 parted between intermediate 1 and the path's end, along a rough scan that rose by 0.02 eV at most and stayed below the highest saddle."], "states": {"about": "All of these are r²SCAN+rVV10's, unless a key names another method. An atom's number is its place in the cell, and a bonded neighbour is any atom within about 1.3 times the sum of the covalent radii, which at a saddle can be a mere contact. Energies count from the surface before the step, with any arriving gas far away. An imaginary wavenumber is from DFT's curvature along a direction that the optimiser's model gave, so its size is roughly a lower limit. Stiff vibrations are the harmonic ones above 1300 cm⁻¹, of the atoms around the reacting bonds alone. A slab's gap and edges are those of the whole thin slab at its k-points, surface states and underside included, so they aren't the material's own. Where a molecule has no bound empty level, its LUMO is a state of its box. The dipole is the whole cell's, and is positive where its positive end is on top. Bader's charges are from VASP's smooth valence density, in basins that critic2 found, and in tests lay up to 0.23 e from those of our DFT code (about 6% of Si's, and 10% of H's). ", "in_order": [{"state": "the surface before the step", "is": "a minimum", "lengths_Å": {"Si81–O117": 1.62}, "stiff_vibrations_per_cm": [1469, 1485, 1501, 3005, 3083, 3107], "bonded_neighbours_Å": {"Si81": "O78 1.61, O117 1.62, O85 1.62, O57 1.62", "O117": "C121 1.43, Si81 1.62"}, "bader_charges_e": {"Si81": 3.24, "O117": -1.4}, "gap_eV": {"r²SCAN+rVV10": 6.24, "HSE06-D3(BJ)": 6.95}, "band_edges_from_the_vacuum_eV": {"r²SCAN+rVV10": {"highest_filled": -6.72, "lowest_empty": -0.48}, "HSE06-D3(BJ)": {"highest_filled": -7.59, "lowest_empty": -0.64}}, "dipole_e_Å": 0.73, "angles_deg": {"Si81–O117–C121": 123}}, {"state": "the arriving gas", "is": "a molecule of HCl", "lengths_Å": {"Cl137–H138": 1.28}, "stiff_vibrations_per_cm": [2979], "bonded_neighbours_Å": {"Cl137": "H138 1.28", "H138": "Cl137 1.28"}, "bader_charges_e": {"Cl137": -0.3, "H138": 0.3}, "homo_lumo_gap_eV": {"r²SCAN+rVV10": 7.79, "HSE06-D3(BJ)": 8.3}}, {"state": "the path's start", "is": "a minimum", "energy_eV": -0.37, "lengths_Å": {"Si81–Cl137": 4.06, "O117–H138": 1.68, "Cl137–H138": 1.32, "Si81–O117": 1.64}, "stiff_vibrations_per_cm": [1463, 1485, 1497, 2356, 3022, 3107, 3132], "bonded_neighbours_Å": {"Si81": "O78 1.60, O57 1.61, O85 1.62, O117 1.64", "O117": "C121 1.44, Si81 1.64", "Cl137": "H138 1.32", "H138": "Cl137 1.32"}, "bader_charges_e": {"Si81": 3.24, "O117": -1.38, "Cl137": -0.45, "H138": 0.41, "sum over the atoms from the gas": -0.04}, "gap_eV": {"r²SCAN+rVV10": 6.13, "HSE06-D3(BJ)": 7.03}, "dipole_e_Å": 0.36}, {"state": "the saddle", "is": "a saddle", "energy_eV": 0.91, "lengths_Å": {"Si81–Cl137": 2.3, "O117–H138": 0.98, "Cl137–H138": 2.36, "Si81–O117": 1.9}, "angles_deg": {"H138–Cl137–Si81": 60, "O117–Si81–Cl137": 79, "Cl137–H138–O117": 100, "Si81–O117–H138": 103}, "stiff_vibrations_per_cm": [1386, 1445, 1467, 1488, 3056, 3164, 3189, 3546], "bonded_neighbours_Å": {"Si81": "O78 1.61, O85 1.63, O57 1.67, O117 1.90, Cl137 2.30", "O117": "H138 0.98, C121 1.47, Si81 1.90", "Cl137": "Si81 2.30", "H138": "O117 0.98"}, "bader_charges_e": {"Si81": 3.19, "O117": -1.28, "Cl137": -0.76, "H138": 0.67}, "gap_eV": {"r²SCAN+rVV10": 5.83, "HSE06-D3(BJ)": 6.45}, "dipole_e_Å": 0.71}, {"state": "intermediate 1", "is": "a minimum", "energy_eV": 0.75, "lengths_Å": {"Si81–Cl137": 2.12, "O117–H138": 0.98, "Cl137–H138": 3.16, "Si81–O117": 2.08}}, {"state": "the path's end", "is": "a minimum", "energy_eV": -0.12, "lengths_Å": {"Si81–Cl137": 2.03, "O117–H138": 0.97, "Cl137–H138": 3.6, "Si81–O117": 5.49}, "stiff_vibrations_per_cm": [1418, 1459, 1478, 1505, 2976, 3031, 3086, 3626], "bonded_neighbours_Å": {"Si81": "O78 1.61, O57 1.61, O85 1.61, Cl137 2.03", "O117": "H138 0.97, C121 1.42", "Cl137": "Si81 2.03", "H138": "O117 0.97"}, "bader_charges_e": {"Si81": 3.18, "O117": -1.21, "Cl137": -0.76, "H138": 0.65}, "gap_eV": {"r²SCAN+rVV10": 5.45, "HSE06-D3(BJ)": 6.37}, "dipole_e_Å": 0.48}, {"state": "the surface after the step", "is": "a minimum", "lengths_Å": {"Si81–Cl137": 2.03}, "bonded_neighbours_Å": {"Si81": "O78 1.61, O57 1.61, O85 1.61, Cl137 2.03", "Cl137": "Si81 2.03"}, "bader_charges_e": {"Si81": 3.18, "Cl137": -0.76}, "gap_eV": {"r²SCAN+rVV10": 6.23, "HSE06-D3(BJ)": 7.1}, "band_edges_from_the_vacuum_eV": {"r²SCAN+rVV10": {"highest_filled": -6.86, "lowest_empty": -0.64}, "HSE06-D3(BJ)": {"highest_filled": -7.72, "lowest_empty": -0.62}}, "dipole_e_Å": 0.55}, {"state": "the leaving gas", "is": "a molecule of CH₄O", "lengths_Å": {"O117–H138": 0.96}, "stiff_vibrations_per_cm": [1367, 1469, 1489, 1502, 2985, 3039, 3111, 3799], "bonded_neighbours_Å": {"O117": "H138 0.96, C121 1.42", "H138": "O117 0.96"}, "bader_charges_e": {"O117": -1.16, "H138": 0.6}, "homo_lumo_gap_eV": {"r²SCAN+rVV10": 6.37, "HSE06-D3(BJ)": 7.05}}]}, "structures": {"about": "Positions in Å of the reacting groups and the atoms that hold them, with the vacuum along +z. The minima and saddles are r²SCAN+rVV10's. The slab is periodic in its plane, so two bonded atoms may be printed a cell apart.", "the path's start": "O57 5.35 11.01 11.76; O78 3.90 13.09 12.38; Si81 5.19 12.24 12.79; O85 6.53 13.15 12.82; O117 4.93 11.72 14.32; C121 5.93 10.98 15.05; H125 5.99 9.96 14.66; H129 6.91 11.46 14.97; H133 5.62 10.96 16.10; Cl137 4.05 13.66 16.42; H138 4.34 12.85 15.41", "the saddle": "O57 5.47 11.18 11.85; O78 3.95 13.14 12.34; Si81 5.23 12.38 12.97; O85 6.69 13.10 12.85; O117 4.53 11.01 14.08; C121 5.47 10.37 15.02; H125 6.26 9.93 14.42; H129 5.84 11.13 15.70; H133 4.91 9.58 15.52; Cl137 4.96 13.53 14.95; H138 3.86 11.47 14.62", "the path's end": "O57 5.38 11.08 11.73; O78 3.95 13.16 12.37; Si81 5.23 12.28 12.79; O85 6.55 13.21 12.85; O117 2.77 8.14 15.43; C121 3.09 8.97 16.53; H125 4.10 8.78 16.92; H129 3.02 10.04 16.28; H133 2.37 8.75 17.33; Cl137 4.95 11.53 14.66; H138 3.46 8.26 14.76"}, "run_times": ["search for the step's paths with the learned potential PET-MAD and D3(BJ) (138 atoms): 2,065 s on 16 vCPUs (AMD EPYC).", "starts for a second search with the learned potential PET-MAD and D3(BJ) (138 atoms): 560 s on 8 vCPUs (AMD EPYC).", "searches for saddles and their ends with a learned potential, and not DFT (138 atoms): 41 s on one shared H100.", "single points on a second search's paths with the learned potential PET-MAD and D3(BJ) (138 atoms): 118 s on 4 vCPUs (AMD EPYC).", "search for the lowest product with the learned potential PET-MAD and D3(BJ) (138 atoms): 472 s on 16 vCPUs (AMD EPYC).", "first guesses at the step's saddles with the learned potential PET-MAD and D3(BJ) (138 atoms): 511 s on 16 vCPUs (AMD EPYC).", "relaxations with a learned potential, and not DFT (132 atoms): 8 s on one shared H100.", "checks of the proposed structures with the learned potential PET-MAD and D3(BJ) (138 atoms): 95 s on 8 vCPUs (AMD EPYC).", "single points of a molecule or a capped cluster in HSE06-D3(BJ), ωB97M-V, r²SCAN+rVV10, in a triple-zeta basis, in PySCF, 7 runs (2 to 14 atoms): 6 to 109 s each on 8 vCPUs (AMD EPYC, Intel Xeon).", "CCSD(T) of a molecule or a capped cluster in a triple-zeta basis, with MP2 in a quadruple-zeta one, in PySCF, 4 runs (2 to 12 atoms): 8 to 99 s each on 8 vCPUs (AMD EPYC, Intel Xeon).", "CCSD(T) of a molecule or a capped cluster in a triple-zeta basis, with MP2 in a quadruple-zeta one, in PySCF, 3 runs (14 atoms): 148 to 245 s each on 16 vCPUs (AMD EPYC)."]}